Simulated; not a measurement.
{"formula": "NbWCrMn", "space_group": "F-43m", "property": "plasma frequency and Fermi velocity", "method": {"name": "r²SCAN", "program": "The DFT code and BoltzTraP2 26.3.1", "known_error": "In our tests on 28 metals, its plasma frequencies missed the measured ones by 13% in the median and were mostly too high, most of all in the magnets Fe and FeSn, at 1.7 and 2.6 times the measured."}, "notes": ["BoltzTraP2 interpolated the bands from 752 irreducible k-points. The sums over the Fermi surface are at 300 K, without spin–orbit coupling. The plasma frequency is Drude's, unscreened. All electrons are taken to have one mean free path λ, which isn't calculated. Correlations that make electrons heavier are left out.", "The remaining notes are on the crystal's structure and ground state.", "r²SCAN puts the magnetic metals Cr, Fe and Co too low in energy beside many of their compounds, so one that has been made can seem unstable, most of all where that element is among its competing phases."], "values": {"plasma_frequency_eV": 3.82, "rms_fermi_velocity_1e5_m_per_s": 4.47, "resistivity_times_mean_free_path_1e-16_ohm_m2": 16.7}, "structure": {"cell": {"a": 6.056}, "sites": [["Nb", "4a", 0, 0, 0], ["W", "4b", 0.5, 0.5, 0.5], ["Cr", "4c", 0.25, 0.25, 0.25], ["Mn", "4d", 0.75, 0.75, 0.75]], "relaxed_in": "r²SCAN", "starting_structure": "a calculated one from the Alexandria database"}, "ground_state": {"method": "r²SCAN", "program": "dft", "energy_above_hull_meV_per_atom": 152, "magnetic_order": "none"}, "notes_on_the_results": {"notes": ["On their own k-mesh, these sums have 0.39 states per eV and atom at the Fermi level."]}, "run_times": {"this_property": ["r²SCAN single point with band energies, 7 runs (4 atoms, 9×9×9 k-mesh): from 7 s (bands at 120 k-points) to 16 s (bands at 320 k-points) on 4 vCPUs, summing to 80 s.", "BoltzTraP2, band interpolation and Boltzmann transport, 4 runs (4 atoms, 5 bands): from 10 s (56 irreducible k-points) to 20 s (752 irreducible k-points) on 4 vCPUs (AMD EPYC), summing to 58 s.", "Together these used 9.2 vCPU-minutes."]}}